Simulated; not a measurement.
{"material": "amorphous Al₀.₆Ti₀.₄O₁.₇ on Si", "family": "amorphous insulators on silicon, germanium and other cubic channels", "design": {"channel": "Si", "host": "Al", "guest": "Ti", "share": 0.4, "nitrogen": 0}, "what": "one periodic stack of amorphous Al₀.₆Ti₀.₄O₁.₇ and Si(001), with two interfaces", "formula": "Al28Ti19O96Si88", "method": "A stack is periodic, with two abrupt interfaces on Si(001), and has no native oxide, interlayer, hydrogen or fixed charge. The insulator has just enough extra anions to take the electrons of the faces' cut bonds. The insulator was melted and quenched between the faces by the learned potential PET-MAD, with every mass set to 25 u, under restraints that keep the channel whole, its back bonds free of anions, the anions apart and the film unpolarised. Then r²SCAN relaxed it for up to about eight steps at one k-point, with the channel's inner planes held, and lined up the two sides by the potentials at their atoms. The insulator's edges are medians over 6 cells of the glass alone, which PET-MAD quenched and r²SCAN relaxed. They are from PBE0 with 1/ε∞ of exact exchange, in one snapshot of PET-MAD's zero-point and 300 K vibrations. The channel's edges are HSE06's at r²SCAN's lattice, with the valence edge raised as spin–orbit coupling raises r²SCAN's. The code is our DFT code, but for the channel's lattice and spin–orbit shift and the glass's ε∞, which are VASP's.", "check_against_measurements": {"summary": "This method failed its check, against internal photoemission from one group on 12 channels and photoemission from seven groups on silicon. Between channels, a change in the insulator's conduction edge over the channel's valence edge was 0.68 eV off (root mean square), where 0.5 was allowed and predicting no change gives 0.70. A change of insulator was 0.69 eV off for electrons, against 0.64, and 0.87 for holes, against 0.92. Without silica, both were about twice as far off as predicting no change. Against internal photoemission, the conduction edges of insulators other than silica lay 0.5 eV too low on silicon, on average, and 0.5 eV too high on germanium. Barriers for holes were 0.7 eV too high on average, and Al₂O₃'s and HfO₂'s on silicon 0.9 to 2.3 eV too high. Nine of the alloy channels weren't compared, SiGe among them. The channel's gap, which the barrier for electrons subtracts, is unchecked, as are the density, the permittivity and the bonds.", "properties": {}}, "caveats": ["The potential feels no long-range field, and it sets where the ions near the interface end up, and so the interface's dipole. Melting eight pairs again in r²SCAN moved their mean barriers by up to 0.7 eV, and the standard errors leave that out.", "A stack has a gap if r²SCAN gives it over 0.3 eV at its one k-point. The others are averaged in, and the mean is unsound if they are the majority.", "By our own rule, a cell is partly crystallised if its cations' strongest Bragg peak is over half a perfect crystal's. Glassy ones have 0.15 to 0.4 of it, and some lie between.", "The hybrid's gaps of these glasses can miss those of real films by about 2 eV either way. Silica's is 9.9 eV against a measured 8.9 (Afanas'ev and Stesmans, 2000)."], "why_null": "On silicon, melts by this potential put the conduction edges of Al₂O₃, AlN and ZrO₂ 0.9 to 1.7 eV below those from internal photoemission, so such melts' barriers are left null where the cations are mostly Al or mostly Zr.", "against_photoemission": "This very pair wasn't compared. In the check's Al₂O₃ on Si, the insulator's conduction edge over the channel's valence edge is 1.37 eV below the median of 4 series of measurements (whose values span 0.6 eV), and the barrier for holes is 1.87 eV above the median of 6 series of measurements (whose values span 1.0 eV). This design may miss by another amount.", "this_stack": {"electron_barrier_ev": null, "hole_barrier_ev": null, "r2scan_gap_at_one_k_point_ev": 0.077}, "mean_of_all_stacks": {"electron_barrier_ev": null, "hole_barrier_ev": null, "percent_with_a_gap": 0.0}, "partly_crystallised": false, "strongest_bragg_peak_of_the_cations": 0.301, "mean_atom_of_the_channel_faces": {"bonds_to_insulator_anions": 2.0, "bonds_to_insulator_cations": 0.0, "bonds_along_the_face": 0.0, "share_with_under_four_bonds": 0.0}, "largest_force_left_ev_angstrom": 0.051, "quench_ps": 13.8, "structure_from_learned_potential": {"lattice_angstrom": [[10.88, 0.0, 0.0], [0.0, 10.88, 0.0], [0.0, 0.0, 31.217]], "sites_fractional": [["Si", 0.9989, 0.9703, 0.4334], ["Si", 0.2701, 0.2791, 0.438], ["Si", 0.9764, 0.4678, 0.4351], ["Si", 0.2759, 0.7672, 0.432], ["Si", 0.495, 0.9656, 0.4457], ["Si", 0.7781, 0.2522, 0.4318], ["Si", 0.4851, 0.4742, 0.4324], ["Si", 0.7914, 0.7649, 0.4401], ["Si", 0.1295, 0.3757, 0.3918], ["Si", 0.3842, 0.1224, 0.4003], ["Si", 0.132, 0.8668, 0.3883], ["Si", 0.3815, 0.6214, 0.3904], ["Si", 0.629, 0.3637, 0.3917], ["Si", 0.8892, 0.1156, 0.3904], ["Si", 0.635, 0.8693, 0.3976], ["Si", 0.8778, 0.6185, 0.3931], ["Si", 0.0052, 0.2497, 0.348], ["Si", 0.2559, 0.0054, 0.3505], ["Si", 0.9994, 0.7449, 0.348], ["Si", 0.2497, 0.5026, 0.348], ["Si", 0.4982, 0.2432, 0.3499], ["Si", 0.7502, 0.9979, 0.35], ["Si", 0.5073, 0.7517, 0.3497], ["Si", 0.7469, 0.4996, 0.3492], ["Si", 0.125, 0.125, 0.305], ["Si", 0.375, 0.375, 0.305], ["Si", 0.125, 0.625, 0.305], ["Si", 0.375, 0.875, 0.305], ["Si", 0.625, 0.125, 0.305], ["Si", 0.875, 0.375, 0.305], ["Si", 0.625, 0.625, 0.305], ["Si", 0.875, 0.875, 0.305], ["Si", 0.0, 0.0, 0.2614], ["Si", 0.25, 0.25, 0.2614], ["Si", 0.0, 0.5, 0.2614], ["Si", 0.25, 0.75, 0.2614], ["Si", 0.5, 0.0, 0.2614], ["Si", 0.75, 0.25, 0.2614], ["Si", 0.5, 0.5, 0.2614], ["Si", 0.75, 0.75, 0.2614], ["Si", 0.125, 0.375, 0.2178], ["Si", 0.375, 0.125, 0.2178], ["Si", 0.125, 0.875, 0.2178], ["Si", 0.375, 0.625, 0.2178], ["Si", 0.625, 0.375, 0.2178], ["Si", 0.875, 0.125, 0.2178], ["Si", 0.625, 0.875, 0.2178], ["Si", 0.875, 0.625, 0.2178], ["Si", 0.0, 0.25, 0.1743], ["Si", 0.25, 0.0, 0.1743], ["Si", 0.0, 0.75, 0.1743], ["Si", 0.25, 0.5, 0.1743], ["Si", 0.5, 0.25, 0.1743], ["Si", 0.75, 0.0, 0.1743], ["Si", 0.5, 0.75, 0.1743], ["Si", 0.75, 0.5, 0.1743], ["Si", 0.125, 0.125, 0.1307], ["Si", 0.375, 0.375, 0.1307], ["Si", 0.125, 0.625, 0.1307], ["Si", 0.375, 0.875, 0.1307], ["Si", 0.625, 0.125, 0.1307], ["Si", 0.875, 0.375, 0.1307], ["Si", 0.625, 0.625, 0.1307], ["Si", 0.875, 0.875, 0.1307], ["Si", 0.9957, 0.0053, 0.0849], ["Si", 0.2431, 0.2562, 0.0851], ["Si", 0.9973, 0.5022, 0.0847], ["Si", 0.2475, 0.7519, 0.0867], ["Si", 0.4964, 0.0054, 0.0905], ["Si", 0.7451, 0.2546, 0.0854], ["Si", 0.4944, 0.5033, 0.0852], ["Si", 0.7481, 0.7534, 0.0863], ["Si", 0.1212, 0.3801, 0.0371], ["Si", 0.3718, 0.1239, 0.047], ["Si", 0.1227, 0.8777, 0.0431], ["Si", 0.3691, 0.6289, 0.0405], ["Si", 0.6109, 0.3744, 0.0405], ["Si", 0.8713, 0.1332, 0.0397], ["Si", 0.6219, 0.8892, 0.047], ["Si", 0.8697, 0.6306, 0.0408], ["Si", 0.9661, 0.2818, 0.9923], ["Si", 0.2676, 0.9865, 0.0016], ["Si", 0.0172, 0.7399, 0.9979], ["Si", 0.2237, 0.5307, 0.9928], ["Si", 0.4989, 0.2247, 0.9976], ["Si", 0.7179, 0.0313, 0.9995], ["Si", 0.4766, 0.7887, 0.0051], ["Si", 0.7536, 0.4862, 0.9994], ["Al", 0.8313, 0.7851, 0.8467], ["O", 0.5189, 0.2649, 0.6091], ["O", 0.7625, 0.7113, 0.49], ["O", 0.9603, 0.6505, 0.6881], ["O", 0.4664, 0.9717, 0.5858], ["O", 0.0701, 0.5447, 0.7804], ["O", 0.4139, 0.0464, 0.9002], ["O", 0.2879, 0.0878, 0.6106], ["Al", 0.3798, 0.9986, 0.7668], ["O", 0.3543, 0.8476, 0.7471], ["O", 0.9704, 0.6969, 0.8502], ["Ti", 0.0132, 0.8899, 0.7735], ["O", 0.2397, 0.8281, 0.5575], ["Al", 0.6487, 0.3616, 0.7577], ["O", 0.2973, 0.3761, 0.7796], ["O", 0.2128, 0.2566, 0.898], ["O", 0.716, 0.6811, 0.8232], ["Al", 0.6662, 0.8694, 0.6934], ["Al", 0.8513, 0.7324, 0.6574], ["Al", 0.3042, 0.9768, 0.5666], ["Ti", 0.7311, 0.5154, 0.6069], ["O", 0.4163, 0.2499, 0.9557], ["O", 0.8028, 0.8905, 0.6474], ["O", 0.309, 0.3237, 0.5589], ["Al", 0.1425, 0.8879, 0.6748], ["Ti", 0.8231, 0.028, 0.6094], ["O", 0.9206, 0.175, 0.7249], ["O", 0.1145, 0.0614, 0.6772], ["O", 0.5527, 0.9658, 0.494], ["O", 0.6478, 0.9669, 0.8434], ["O", 0.3311, 0.0793, 0.5241], ["Ti", 0.936, 0.3053, 0.5832], ["Al", 0.5876, 0.9413, 0.5482], ["Al", 0.2956, 0.706, 0.5257], ["Ti", 0.6086, 0.6656, 0.7838], ["Ti", 0.4802, 0.0335, 0.8502], ["O", 0.4321, 0.1934, 0.8368], ["O", 0.755, 0.1306, 0.6452], ["O", 0.5969, 0.4134, 0.8238], ["Ti", 0.3125, 0.5193, 0.6792], ["O", 0.7675, 0.755, 0.9015], ["O", 0.0165, 0.524, 0.4802], ["O", 0.2942, 0.1185, 0.7461], ["Al", 0.1448, 0.404, 0.7595], ["Ti", 0.6011, 0.6435, 0.5151], ["O", 0.2593, 0.5001, 0.6273], ["Al", 0.6997, 0.1844, 0.5255], ["Ti", 0.1041, 0.1536, 0.7282], ["Al", 0.2239, 0.4436, 0.577], ["O", 0.5335, 0.0365, 0.776], ["O", 0.0619, 0.0439, 0.7762], ["O", 0.0786, 0.0126, 0.474], ["O", 0.8433, 0.3984, 0.6179], ["Al", 0.5991, 0.5896, 0.6914], ["O", 0.6294, 0.8065, 0.7521], ["Al", 0.9124, 0.2081, 0.7851], ["Al", 0.7774, 0.1491, 0.7015], ["O", 0.874, 0.3618, 0.4457], ["Al", 0.3119, 0.1548, 0.9267], ["O", 0.3012, 0.9115, 0.6631], ["O", 0.6138, 0.1324, 0.9858], ["O", 0.8585, 0.8546, 0.7929], ["O", 0.0762, 0.897, 0.6223], ["O", 0.27, 0.4869, 0.9463], ["O", 0.5174, 0.8843, 0.6727], ["O", 0.5594, 0.5467, 0.4706], ["Al", 0.0724, 0.8597, 0.5658], ["Ti", 0.7424, 0.3374, 0.8472], ["O", 0.6696, 0.5346, 0.5538], ["O", 0.992, 0.2553, 0.941], ["O", 0.0092, 0.7087, 0.5456], ["O", 0.378, 0.8705, 0.4465], ["O", 0.5144, 0.6439, 0.8887], ["Ti", 0.0874, 0.6659, 0.7252], ["O", 0.666, 0.7997, 0.5555], ["Al", 0.3796, 0.7981, 0.6937], ["O", 0.5646, 0.7515, 0.9653], ["O", 0.4069, 0.3765, 0.6895], ["O", 0.1056, 0.4613, 0.8712], ["Ti", 0.6378, 0.6654, 0.9245], ["O", 0.9258, 0.1996, 0.8481], ["Al", 0.176, 0.0985, 0.5059], ["O", 0.4728, 0.1325, 0.6764], ["O", 0.224, 0.5702, 0.5427], ["O", 0.1898, 0.2379, 0.4791], ["Ti", 0.0939, 0.6074, 0.8357], ["Ti", 0.6835, 0.9679, 0.7806], ["Al", 0.3056, 0.7836, 0.8001], ["O", 0.6181, 0.4884, 0.6485], ["O", 0.1841, 0.5173, 0.7164], ["O", 0.0291, 0.8542, 0.7163], ["O", 0.3572, 0.9336, 0.8206], ["O", 0.2535, 0.6835, 0.8462], ["O", 0.8291, 0.2691, 0.5444], ["Al", 0.8554, 0.8762, 0.9264], ["Ti", 0.4355, 0.3429, 0.8172], ["O", 0.059, 0.4228, 0.5655], ["Ti", 0.5389, 0.2765, 0.6648], ["O", 0.3697, 0.8814, 0.9873], ["O", 0.0531, 0.2844, 0.7776], ["O", 0.6303, 0.5278, 0.7432], ["O", 0.9742, 0.1466, 0.6069], ["Al", 0.7933, 0.0705, 0.8542], ["O", 0.7055, 0.7081, 0.6819], ["O", 0.7692, 0.9762, 0.9556], ["O", 0.894, 0.8713, 0.4504], ["O", 0.8624, 0.4075, 0.8807], ["O", 0.6944, 0.1961, 0.8693], ["O", 0.7298, 0.1728, 0.4715], ["O", 0.2226, 0.0633, 0.9607], ["O", 0.1251, 0.0256, 0.5569], ["O", 0.7229, 0.0033, 0.7199], ["O", 0.68, 0.2818, 0.7066], ["O", 0.8282, 0.6622, 0.6055], ["Al", 0.0658, 0.5635, 0.5294], ["O", 0.1878, 0.2923, 0.7128], ["O", 0.3772, 0.3817, 0.4508], ["O", 0.2232, 0.7139, 0.4763], ["O", 0.9017, 0.9005, 0.5635], ["O", 0.3633, 0.453, 0.8603], ["O", 0.4433, 0.6725, 0.8033], ["O", 0.7981, 0.087, 0.7957], ["O", 0.5462, 0.2296, 0.5275], ["Al", 0.3979, 0.6098, 0.8548], ["O", 0.4423, 0.6416, 0.6896], ["Ti", 0.8306, 0.7582, 0.5506], ["O", 0.2113, 0.7271, 0.6893], ["O", 0.6959, 0.533, 0.954], ["Al", 0.12, 0.0661, 0.6179], ["Al", 0.2472, 0.4122, 0.8981], ["Ti", 0.9997, 0.3104, 0.8861], ["O", 0.4993, 0.295, 0.7611], ["Ti", 0.4205, 0.2076, 0.5621], ["O", 0.1393, 0.7694, 0.7826], ["O", 0.7874, 0.3251, 0.7876], ["O", 0.4543, 0.7016, 0.5287], ["O", 0.7074, 0.051, 0.5623], ["Al", 0.4222, 0.0058, 0.6443], ["O", 0.8602, 0.3867, 0.9881], ["Al", 0.3474, 0.2734, 0.7353], ["O", 0.1168, 0.6341, 0.9838], ["O", 0.8759, 0.9399, 0.874], ["O", 0.9696, 0.8083, 0.9557]]}, "structure_after_r2scan": {"lattice_angstrom": [[10.88, 0.0, 0.0], [0.0, 10.88, 0.0], [0.0, 0.0, 31.217]], "sites_fractional": [["Si", 0.9981, 0.972, 0.4345], ["Si", 0.2697, 0.2812, 0.4394], ["Si", 0.9739, 0.4682, 0.4356], ["Si", 0.2746, 0.7686, 0.4328], ["Si", 0.4923, 0.967, 0.4462], ["Si", 0.7759, 0.254, 0.4319], ["Si", 0.483, 0.4759, 0.4329], ["Si", 0.7909, 0.7681, 0.4404], ["Si", 0.1283, 0.3759, 0.3928], ["Si", 0.3825, 0.1235, 0.4013], ["Si", 0.1309, 0.8684, 0.3891], ["Si", 0.3796, 0.6231, 0.3909], ["Si", 0.6272, 0.3657, 0.392], ["Si", 0.8882, 0.1166, 0.3911], ["Si", 0.6334, 0.871, 0.3983], ["Si", 0.8769, 0.62, 0.3937], ["Si", 0.005, 0.2498, 0.3485], ["Si", 0.2559, 0.0057, 0.3508], ["Si", 0.9994, 0.7455, 0.3483], ["Si", 0.249, 0.502, 0.3484], ["Si", 0.4973, 0.2437, 0.3503], ["Si", 0.7504, 0.9981, 0.3502], ["Si", 0.5069, 0.752, 0.35], ["Si", 0.7469, 0.5001, 0.3494], ["Si", 0.125, 0.125, 0.305], ["Si", 0.375, 0.375, 0.305], ["Si", 0.125, 0.625, 0.305], ["Si", 0.375, 0.875, 0.305], ["Si", 0.625, 0.125, 0.305], ["Si", 0.875, 0.375, 0.305], ["Si", 0.625, 0.625, 0.305], ["Si", 0.875, 0.875, 0.305], ["Si", 0.0, 0.0, 0.2614], ["Si", 0.25, 0.25, 0.2614], ["Si", 0.0, 0.5, 0.2614], ["Si", 0.25, 0.75, 0.2614], ["Si", 0.5, 0.0, 0.2614], ["Si", 0.75, 0.25, 0.2614], ["Si", 0.5, 0.5, 0.2614], ["Si", 0.75, 0.75, 0.2614], ["Si", 0.125, 0.375, 0.2178], ["Si", 0.375, 0.125, 0.2178], ["Si", 0.125, 0.875, 0.2178], ["Si", 0.375, 0.625, 0.2178], ["Si", 0.625, 0.375, 0.2178], ["Si", 0.875, 0.125, 0.2178], ["Si", 0.625, 0.875, 0.2178], ["Si", 0.875, 0.625, 0.2178], ["Si", 0.0, 0.25, 0.1743], ["Si", 0.25, 0.0, 0.1743], ["Si", 0.0, 0.75, 0.1743], ["Si", 0.25, 0.5, 0.1743], ["Si", 0.5, 0.25, 0.1743], ["Si", 0.75, 0.0, 0.1743], ["Si", 0.5, 0.75, 0.1743], ["Si", 0.75, 0.5, 0.1743], ["Si", 0.125, 0.125, 0.1307], ["Si", 0.375, 0.375, 0.1307], ["Si", 0.125, 0.625, 0.1307], ["Si", 0.375, 0.875, 0.1307], ["Si", 0.625, 0.125, 0.1307], ["Si", 0.875, 0.375, 0.1307], ["Si", 0.625, 0.625, 0.1307], ["Si", 0.875, 0.875, 0.1307], ["Si", 0.996, 0.0044, 0.0854], ["Si", 0.2439, 0.2555, 0.0856], ["Si", 0.9983, 0.501, 0.085], ["Si", 0.2482, 0.7506, 0.0867], ["Si", 0.498, 0.0035, 0.0906], ["Si", 0.7459, 0.2532, 0.0856], ["Si", 0.4946, 0.5028, 0.0855], ["Si", 0.7485, 0.7529, 0.0868], ["Si", 0.1227, 0.3785, 0.037], ["Si", 0.3716, 0.1226, 0.048], ["Si", 0.1213, 0.876, 0.0437], ["Si", 0.3695, 0.6263, 0.04], ["Si", 0.6103, 0.3725, 0.0413], ["Si", 0.8714, 0.1302, 0.0395], ["Si", 0.6232, 0.8863, 0.0467], ["Si", 0.8704, 0.6298, 0.0418], ["Si", 0.9657, 0.2817, 0.9941], ["Si", 0.2672, 0.9847, 0.0037], ["Si", 0.0168, 0.7374, 0.9992], ["Si", 0.2229, 0.5291, 0.9929], ["Si", 0.4997, 0.2225, 0.9994], ["Si", 0.7173, 0.029, 0.9999], ["Si", 0.4759, 0.7872, 0.0057], ["Si", 0.7549, 0.4847, 0.0022], ["Al", 0.8292, 0.7762, 0.8476], ["O", 0.5222, 0.2434, 0.6143], ["O", 0.7598, 0.7137, 0.4905], ["O", 0.9541, 0.6493, 0.6881], ["O", 0.4646, 0.9816, 0.5873], ["O", 0.0714, 0.5354, 0.7803], ["O", 0.4156, 0.0451, 0.9022], ["O", 0.2808, 0.0855, 0.614], ["Al", 0.3722, 0.9921, 0.7704], ["O", 0.3525, 0.8414, 0.7498], ["O", 0.97, 0.6888, 0.8498], ["Ti", 0.0121, 0.8799, 0.7761], ["O", 0.2411, 0.8293, 0.5587], ["Al", 0.6434, 0.3587, 0.7594], ["O", 0.2945, 0.3643, 0.7767], ["O", 0.2143, 0.25, 0.8989], ["O", 0.7153, 0.6713, 0.8234], ["Al", 0.6663, 0.8725, 0.6907], ["Al", 0.846, 0.7292, 0.6562], ["Al", 0.3025, 0.9792, 0.5686], ["Ti", 0.7276, 0.5124, 0.607], ["O", 0.4161, 0.2485, 0.9574], ["O", 0.7992, 0.8883, 0.6475], ["O", 0.3156, 0.3246, 0.5657], ["Al", 0.139, 0.8828, 0.6762], ["Ti", 0.8212, 0.0268, 0.608], ["O", 0.9153, 0.1686, 0.7256], ["O", 0.1047, 0.0544, 0.6784], ["O", 0.5487, 0.971, 0.495], ["O", 0.6436, 0.9601, 0.8432], ["O", 0.3302, 0.0852, 0.5268], ["Ti", 0.9376, 0.3054, 0.5833], ["Al", 0.5838, 0.9425, 0.5489], ["Al", 0.2956, 0.7084, 0.5258], ["Ti", 0.6075, 0.6607, 0.7838], ["Ti", 0.4764, 0.0276, 0.8521], ["O", 0.4224, 0.1813, 0.8344], ["O", 0.7561, 0.1249, 0.6456], ["O", 0.5937, 0.3992, 0.8201], ["Ti", 0.3035, 0.5359, 0.6791], ["O", 0.7664, 0.749, 0.902], ["O", 0.0134, 0.5233, 0.4812], ["O", 0.2812, 0.1084, 0.7503], ["Al", 0.1443, 0.3943, 0.7569], ["Ti", 0.5991, 0.6461, 0.5155], ["O", 0.2585, 0.5127, 0.6268], ["Al", 0.6999, 0.1869, 0.5256], ["Ti", 0.1013, 0.1457, 0.7299], ["Al", 0.2247, 0.447, 0.5776], ["O", 0.5276, 0.0285, 0.7763], ["O", 0.053, 0.0356, 0.7784], ["O", 0.0771, 0.0162, 0.4753], ["O", 0.8437, 0.3969, 0.6179], ["Al", 0.5949, 0.5873, 0.6913], ["O", 0.6278, 0.8016, 0.7529], ["Al", 0.9088, 0.2001, 0.785], ["Al", 0.7732, 0.1468, 0.7015], ["O", 0.8713, 0.3627, 0.4471], ["Al", 0.3114, 0.1526, 0.9293], ["O", 0.2971, 0.9132, 0.6677], ["O", 0.6133, 0.1304, 0.9865], ["O", 0.8559, 0.8463, 0.7938], ["O", 0.0772, 0.8917, 0.6231], ["O", 0.2661, 0.4849, 0.9455], ["O", 0.5143, 0.9017, 0.6751], ["O", 0.5562, 0.5489, 0.4715], ["Al", 0.0726, 0.8589, 0.5661], ["Ti", 0.7403, 0.3277, 0.8466], ["O", 0.663, 0.5356, 0.5551], ["O", 0.9904, 0.2557, 0.9416], ["O", 0.0106, 0.7094, 0.5467], ["O", 0.3755, 0.8715, 0.4492], ["O", 0.5197, 0.6232, 0.8885], ["Ti", 0.0818, 0.6565, 0.7255], ["O", 0.6649, 0.8032, 0.5566], ["Al", 0.3837, 0.8033, 0.696], ["O", 0.5577, 0.7522, 0.9634], ["O", 0.4023, 0.3951, 0.6896], ["O", 0.103, 0.4531, 0.8708], ["Ti", 0.6362, 0.6596, 0.9258], ["O", 0.9199, 0.1979, 0.848], ["Al", 0.1753, 0.1008, 0.5069], ["O", 0.4354, 0.1574, 0.6846], ["O", 0.2261, 0.5704, 0.5423], ["O", 0.1918, 0.2419, 0.4816], ["Ti", 0.0947, 0.6003, 0.8353], ["Ti", 0.6776, 0.9614, 0.7805], ["Al", 0.3052, 0.7747, 0.8023], ["O", 0.6138, 0.48, 0.6498], ["O", 0.1698, 0.5057, 0.7131], ["O", 0.0329, 0.8459, 0.7188], ["O", 0.3534, 0.9247, 0.8237], ["O", 0.2546, 0.6721, 0.8479], ["O", 0.8302, 0.2697, 0.5447], ["Al", 0.8525, 0.8717, 0.9271], ["Ti", 0.4274, 0.3314, 0.8141], ["O", 0.0607, 0.4245, 0.5664], ["Ti", 0.5315, 0.2926, 0.6672], ["O", 0.3694, 0.881, 0.9887], ["O", 0.0512, 0.2759, 0.7761], ["O", 0.6272, 0.5243, 0.743], ["O", 0.9717, 0.1452, 0.6071], ["Al", 0.7888, 0.0622, 0.8545], ["O", 0.6989, 0.7083, 0.6809], ["O", 0.7662, 0.9741, 0.9552], ["O", 0.893, 0.874, 0.4524], ["O", 0.8554, 0.4029, 0.8806], ["O", 0.6904, 0.1885, 0.8697], ["O", 0.7254, 0.1755, 0.4718], ["O", 0.2212, 0.0606, 0.9625], ["O", 0.1258, 0.0252, 0.5581], ["O", 0.7197, 0.0012, 0.7205], ["O", 0.6742, 0.2784, 0.7066], ["O", 0.8252, 0.6589, 0.6049], ["Al", 0.0676, 0.5654, 0.5292], ["O", 0.1872, 0.2788, 0.7107], ["O", 0.3762, 0.3842, 0.4525], ["O", 0.2196, 0.7162, 0.4771], ["O", 0.903, 0.9019, 0.5643], ["O", 0.3609, 0.4413, 0.8588], ["O", 0.4431, 0.6653, 0.8044], ["O", 0.7948, 0.0792, 0.7965], ["O", 0.5497, 0.2419, 0.5311], ["Al", 0.3995, 0.5974, 0.8553], ["O", 0.4439, 0.6499, 0.6899], ["Ti", 0.8294, 0.7592, 0.5504], ["O", 0.2128, 0.7166, 0.6905], ["O", 0.695, 0.533, 0.9571], ["Al", 0.1137, 0.062, 0.6193], ["Al", 0.2464, 0.4047, 0.8983], ["Ti", 0.9945, 0.3087, 0.887], ["O", 0.4954, 0.287, 0.7587], ["Ti", 0.4242, 0.2055, 0.5635], ["O", 0.14, 0.7596, 0.7853], ["O", 0.7855, 0.3179, 0.7869], ["O", 0.454, 0.708, 0.5298], ["O", 0.7052, 0.0534, 0.5619], ["Al", 0.4087, 0.0219, 0.6494], ["O", 0.8609, 0.387, 0.9885], ["Al", 0.3488, 0.2534, 0.7295], ["O", 0.1168, 0.6332, 0.9841], ["O", 0.8731, 0.9333, 0.8741], ["O", 0.9658, 0.8051, 0.957]]}, "definitions": "The barrier for holes is the channel's valence edge less the insulator's, and that for electrons is the insulator's conduction edge less the channel's. By our own rule, the glass's valence edge passes over one filled level for every 20 anions, which in oxides usually puts it 0.2 to 0.7 eV under the highest, and with nitrogen can put it further. Its conduction edge passes over up to as many empty levels that are spread over fewer than ten atoms.", "run_times": ["r²SCAN and HSE06 on the channel's crystal in our DFT code (8 atoms): 26 s on 16 vCPUs (Intel Xeon).", "melt, quench and vibrations of the glass with PET-MAD, 6 runs (116 atoms): 2,642 to 3,675 s each on 4 vCPUs (AMD EPYC).", "r²SCAN relaxation of the glass in our DFT code, 6 runs (116 atoms): 158 to 396 s each on 16 vCPUs (AMD EPYC, Intel Xeon).", "levels of the glass in our DFT code, once with HSE06 and twice with dielectric-dependent PBE0, 6 runs (116 atoms): 231 to 496 s each on 16 vCPUs (AMD EPYC, Intel Xeon).", "melt and quench of the insulator on the channel with PET-MAD, 10 runs (231 atoms): 546 to 1,390 s each on 16 vCPUs (AMD EPYC, Intel Xeon).", "r²SCAN relaxation of the stack in our DFT code, 10 runs (231 atoms): 134 to 501 s each on 16 vCPUs (AMD EPYC, Intel Xeon)."]}